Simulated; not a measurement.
{"formula": "MoTe2", "space_group": "P-6m2", "property": "point defect", "of": {"defect": "Nb on Mo's site", "site": ["Mo", "2h", "1/3", "2/3", 0.3222]}, "method": {"name": "r²SCAN+rVV10 supercell at one k-point, searched from several starting structures in PBEsol, corrected for its size, and set against HSE06's band edges", "program": "VASP 6.6.1, with our DFT code for the band edges and the permittivity, and pydefect 0.10.1 for the correction", "known_error": "Twenty-four acceptors' levels were 0.26 eV from measured ones on average, and mostly too deep; formation energies were 0.5 eV off for Schottky and Frenkel pairs, nearly all in halides, and a like calculation of neutral oxygen vacancies was 0.8 eV off."}, "notes": ["Where Nb has a partly filled d or f shell, its levels are less sure, since r²SCAN misplaces such a shell.", "The remaining notes are on the crystal's structure and ground state.", "Without spin–orbit coupling, a narrow gap in r²SCAN+rVV10 of a compound of Sb, Te, Hg or Tl can be too wide as well as too narrow."], "caution": "Some of these results are doubtful; see the notes after them.", "values": {"host_band_gap_eV": 1.28, "stable_charges": [0, -1], "transition_levels": [{"charges": "0/-1", "above_valence_band_eV": 0.32, "below_conduction_band_eV": 0.96}], "formation_energy_with_fermi_level_at_valence_band_top_eV": {"+1": 0.48, "0": 0.29, "-1": 0.61}, "formation_energy_with_fermi_level_in_mid_gap_eV": -0.03, "growth_for_these_energies": {"favours_the_defect": "most", "chemical_potentials_from_elements_at_0_K_eV": {"Nb": -1.02, "Mo": -0.27}, "in_equilibrium_with": ["solid NbTe₂ from the Materials Project"]}, "unpaired_electrons": {"0": 1, "-1": 0}, "capture_of_a_carrier": {"charge_before": 0, "captures": "electron", "zero_phonon_line_eV": 0.96, "relaxation_energy_eV": 0.03, "mean_phonon_energy_meV": null, "huang_rhys_factor": null, "classical_barrier_to_nonradiative_capture_eV": null, "emission_peak_if_radiative_eV": 0.93, "emission_width_at_300_K_eV": 0.09}}, "structure": {"cell": {"a": 3.54, "c": 22.015}, "sites": [["Mo", "1a", 0, 0, 0], ["Mo", "2h", "1/3", "2/3", 0.3222], ["Te", "2g", 0, 0, 0.2406], ["Te", "2g", 0, 0, 0.4037], ["Te", "2h", "1/3", "2/3", 0.0815]], "relaxed_in": "r²SCAN+rVV10", "starting_structure": "a calculated one from the Alexandria database"}, "ground_state": {"method": "r²SCAN+rVV10", "program": "our DFT code", "energy_above_hull_meV_per_atom": 11, "magnetic_order": "none"}, "notes_on_the_results": {"notes": ["Charges from +1 to −1 were calculated, in a supercell of 81 atoms whose images lie 10.6 Å apart. There, at one mean-value k-point, away from Γ, VASP relaxed ten defect structures with PBEsol, and then, with r²SCAN+rVV10, the best at each charge that the defect held. A relaxation stops, often at its first step in the second functional, once it is predicted to gain under 4 meV more in the first or 8 meV in the second, and that gain is counted. One that runs out of steps may have up to 50 meV left. The size correction (after Kumagai and Oba) uses a static permittivity of 7.2 to 19.6 by axis. Of two sites it is on the one that is lowest at a charge of +1, by 0.07 eV in PBEsol. Its other charges were started only there, and on another site its levels may differ.", "Aligned by the mean electrostatic potential, HSE06's valence-band top lies 0.21 eV below r²SCAN+rVV10's, and its conduction-band bottom 0.13 eV above r²SCAN+rVV10's, whose gap is 0.94 eV with the supercell's settings. These values leave out spin–orbit coupling, which narrows the ground state's gap by 0.02 eV. Unless it is said below, a deep level stays put while those edges move, so its depth changes by that edge's shift.", "No positive state was found to be stable in the gap (though the crossing (+1/0) lies only 0.19 eV inside the valence band).", "At a charge of 0, with one unpaired electron and 50% of the atoms' spin on four Mo and one Nb, it has 6 Te at 2.75 to 2.79 Å, where Mo had 6 Te at 2.72 Å. At a charge of −1, it has 6 Te at 2.77 Å, where Mo had 6 Te at 2.72 Å.", "At a charge of 0 the defect can capture an electron from the conduction-band bottom, which frees 0.96 eV. The atoms then move, by 2.2 amu^½ Å in mass-weighted distance, and give 0.03 eV to phonons, so the emission peaks at 0.93 eV. They relax too little within the cell for the phonons' energy to be told from noise, but by a classical estimate the band is 0.09 eV wide at half its height at 300 K. As it came, that energy is 24 meV, for a Huang–Rhys factor of 1.2, which is only for information. The two states' parabolas cross 7.4 eV up, which is the classical barrier to capture without light. Any error in HSE06's gap passes into these energies. With so little relaxation the barrier can't be told from noise either. In our tests in GaN, this method's emission peaks were 0.15 to 0.9 eV too low.", "With the Fermi level less than 0.67 eV below the conduction-band bottom its energy is below zero, so it would form until it had pushed the Fermi level back.", "At a charge of +1, where it isn't stable, the last carriers may be the band's own, which only so small a cell holds near the defect. Only the nearest neighbours are listed, so longer bonds may be left out.", "The remaining notes are on the crystal's structure and ground state.", "The crystal lies 11 meV per atom above another structure of this formula, a measured one (COD 9009147) in space group P6_3/mmc."]}, "run_times": {"this_property": ["Our DFT code, r²SCAN single point, 2 runs (9 atoms): 6 s (49 k-points) and 12 s (242 k-points) on 4 vCPUs (AMD EPYC).", "Our DFT code, r²SCAN single point with band energies, 3 runs (9 atoms): from 11 s (128 k-points, bands at 4 k-points) to 22 s (162 k-points, bands at 75 k-points) on 4 vCPUs (AMD EPYC), summing to 47 s.", "Our DFT code, HSE06 single point with band energies (9 atoms, 128 k-points, bands at 3 k-points): 1.9 min on 16 vCPUs (AMD EPYC).", "Our DFT code, HSE06 single point (9 atoms, 128 k-points): 57 s on 16 vCPUs (AMD EPYC).", "Our DFT code, r²SCAN DFPT Γ-point phonons, permittivity and Born charges with their ground state (9 atoms, 162 k-points, further k-points of its own for the field's response): 67 s on 16 vCPUs (AMD EPYC).", "pydefect, finite-size charge corrections, 11 runs: 2 to 5 s each on 4 vCPUs, summing to 34 s.", "Its runs, timed or not, include those on the perfect crystal, and any on an element, but not those behind its hull of competing phases."]}}